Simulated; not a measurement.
{"formula": "Gd3MgPdCd2Ga2", "space_group": "Amm2", "property": "magnetic ground state among collinear orders", "method": {"name": "r²SCAN", "program": "dft", "known_error": "On compounds whose moments are Gd's in our tests, it told rightly whether a magnet has a net moment or is an antiferromagnet in 74 of 88, and gave a net moment to 14 of the 68 antiferromagnets. Its competing phases and elements may have used any of our builds. Put on one zero, their energies agreed within 0.13 meV per atom in nine of ten, but about one magnetic run in fifty ended in another state."}, "notes": ["The moments are spins alone, and a site's is that within a sphere whose radius is about 0.4 of its atom's shortest bond.", "A label such as Gd1 counts that element's sites, in the structure's order.", "r²SCAN can choose the wrong magnetic order in a metal."], "caution": "Some of these results are doubtful; see the notes after them.", "structure": {"cell": {"a": 4.382, "b": 12.706, "c": 7.257}, "sites": [["Gd", "2a", 0, 0, 0], ["Gd", "4d", 0, 0.2081, 0.3877], ["Mg", "2b", 0.5, 0, 0.3613], ["Pd", "2a", 0, 0, 0.5888], ["Cd", "4e", 0.5, 0.124, 0.7141], ["Ga", "4e", 0.5, 0.1633, 0.0961]], "relaxed_in": "r²SCAN", "starting_structure": "a calculated one from the Open Quantum Materials Database"}, "values": {"magnetic_order": "ferromagnetic", "kind_of_order_is_decided_in_this_method": false, "net_moment_μB_per_formula_unit": 22.4, "magnetisation_T": 1.29, "site_moments_μB": {"Gd1": 7.15, "Gd2": 7.15, "Ga": -0.04}, "spin_polarisation_at_fermi_level_percent": -27, "list_of_orders": [{"order": "parallel spins", "energy_meV_per_magnetic_atom": 0}, {"order": "spins opposed in all of the Gd2–Gd2 pairs at 3.78 Å, half of the Gd1–Gd2 pairs at 3.80 Å and none of the Gd1–Gd1 pairs at 4.38 Å", "energy_meV_per_magnetic_atom": 0.2}, {"order": "spins opposed in all of the Gd2–Gd2 pairs at 3.78 Å, all of the Gd1–Gd2 pairs at 3.80 Å and none of the Gd1–Gd1 pairs at 4.38 Å", "energy_meV_per_magnetic_atom": 2.3}]}, "ground_state": {"method": "r²SCAN", "program": "dft", "energy_above_hull_meV_per_atom": 0}, "notes_on_the_results": {"notes": ["By their coarse meshes of k-points, the list's energies can be several meV off.", "The polarisation is averaged over about 0.1 eV, and is negative since it favours the minority spin.", "The magnetic order is undecided, since the lowest states are too close to rank with confidence. One of them has a net moment of 7.5 μB per formula unit, and the values are for another.", "This is the lowest state found from ten collinear starts. The list's distances and energies, per Gd, are from rougher runs with fewer k-points, on the structure relaxed from parallel spins. With the two compared states relaxed and with the full k-points, the best other state lies 3.2 meV per Gd higher. The list leaves out further states, from +3.1 up."]}}